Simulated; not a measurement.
{"formula": "Cd6PdO8", "space_group": "Fm-3m", "property": "relaxed structure and formation energy", "method": {"name": "r²SCAN", "program": "dft", "known_error": "On oxides and halides in our tests, it missed measured formation enthalpies by 0.07 eV per atom and volumes by 1% on average. Its competing phases and elements may have used any of our builds. Put on one zero, their energies agreed within 0.13 meV per atom in nine of ten, but about one magnetic run in fifty ended in another state."}, "notes": ["A learned potential took the relaxation's first steps, and DFT finished it. No distortion of lower symmetry was looked for, except any that an order of spins or orbitals brings, so the crystal may be unstable against one.", "The hull is built from a list of measured and predicted phases of these elements, in the same method. Most of those were relaxed by a learned potential and then loosely by DFT, which in a few left the potential's cell as it was.", "In our tests the cohesive energies of 22 transition metals missed by 0.4 eV per atom on average, and a compound carries its elements' errors in proportion.", "A label such as O1 counts that element's sites, in the structure's order.", "The formation energy is relative to hcp Cd, fcc Pd (ferromagnetic in r²SCAN, unlike the real metal; the moments lower that metal by about 10 meV per Pd atom) and O₂ molecules.", "Our list of phases has no other structure of this formula, so none was compared.", "The gap of an oxide of Zn, Cd, In or tetravalent Sn in r²SCAN is often half the real one."], "caution": "Some of these results are doubtful; see the notes after them.", "structure": {"cell": {"a": 9.314}, "sites": [["Cd", "24d", 0, 0.25, 0.25], ["Pd", "4a", 0, 0, 0], ["O", "8c", 0.25, 0.25, 0.25], ["O", "24e", 0.217, 0, 0]], "relaxed_in": "r²SCAN", "before_relaxation": {"source": "a calculated one, made by putting other elements into a structure from the Materials Project or the Crystallography Open Database and relaxing it with the learned potential PET-OMat", "space_group": "Fm-3m", "cell": {"a": 9.461}, "sites": [["Cd", "24d", 0, 0.25, 0.25], ["Pd", "4a", 0, 0, 0], ["O", "8c", 0.25, 0.25, 0.25], ["O", "24e", 0.2156, 0, 0]]}}, "values": {"formation_energy_eV_per_atom": -1.131, "energy_above_hull_meV_per_atom": 0, "cohesive_energy_eV_per_atom": 3.35, "band_gap_eV": 0.57, "gap_is_direct": true, "least_direct_gap_eV": 0.57, "density_g_per_cm3": 7.47, "volume_Å3_per_atom": 13.47, "magnetic_order": "none", "dimensions_of_bonding": 3, "is_polar": false, "nearest_neighbours_Å": {"Pd–O": 2.02, "Cd–O": 2.33}, "neighbours": {"Cd": "6 O (2 at 2.33 and 4 at 2.35 Å) [CdO₆ octahedron, angles 75 to 105°]", "Pd": "6 O at 2.02 Å [PdO₆ octahedron]", "O1": "6 Cd at 2.33 Å", "O2": "1 Pd at 2.02 Å and 4 Cd at 2.35 Å"}, "shortest_distances_of_other_pairs_Å": {"Cd–Cd": 3.29, "Cd–Pd": 3.29}, "lowest_mixture_of_other_formulas": [{"formula": "CdO", "space_group": "Fm-3m", "share_of_atoms": 0.533, "formation_energy_eV_per_atom": -1.257, "structure_is_from": "the Materials Project"}, {"formula": "Cd2PdO4", "space_group": "Pbam", "share_of_atoms": 0.467, "formation_energy_eV_per_atom": -0.984, "structure_is_by_analogy": true}], "energy_above_that_mixture_meV_per_atom": -2}, "notes_on_the_results": {"notes": ["With a gap as narrow as this crystal's, r²SCAN can put the wrong valley lowest, as it does in Ge.", "Through its 6 O, Cd shares edges with 8 Cd and 2 Pd, and corners with 6 Cd (Cd–O–Cd 165 to 180°). Through its 6 O, Pd shares edges with 12 Cd.", "The relaxed crystal is itself among the listed phases, one from OQMD.", "No moments survive from a start with parallel spins.", "The band gap is direct, at Γ."]}, "run_times": {"relaxation_and_ground_state": ["r²SCAN single point, 2 runs (15 atoms): 9 s (6×6×6 k-mesh) and 15 s (4×4×4 k-mesh, spin-polarised) on 4 vCPUs (Intel Xeon).", "r²SCAN relaxation (15 atoms, 5×5×5 k-mesh, 4 steps): 4 s on 16 vCPUs (AMD EPYC).", "r²SCAN single point with band energies, 2 runs (15 atoms, 5×5×5 k-mesh): 8 s (bands at 2 k-points) and 11 s (bands at 29 k-points) on 4 vCPUs (Intel Xeon).", "Together these used 3.9 vCPU-minutes."]}}